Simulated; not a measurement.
{"formula": "MnFe5", "space_group": "Amm2", "property": "Bader charges", "method": {"name": "r²SCAN, with Bader's analysis of the density", "program": "our DFT code", "known_error": "In our tests on over 100 crystals, our DFT code's and VASP's mean charges of an element differed by 0.01 e in the median, and by about 0.3 e at most, in perchlorates, where our DFT code's match a calculation with all the electrons."}, "notes": ["Sites are numbered by element in the order of the structure's list, and are given only where an element's atoms differ by 0.05 e or more.", "A Bader charge is not an oxidation state: in a salt it's usually smaller, and in an alloy it also counts how the atoms share the space.", "Our own script averages the atoms' charges, and gives any maximum of the density on a bond between two like atoms of a non-metal or metalloid to those atoms.", "Electrons between the atoms, as in an electride, count as an atom's unless the density has a maximum there.", "The remaining notes are on the crystal's structure and ground state.", "r²SCAN puts the magnetic metals Cr, Fe and Co too low in energy beside many of their compounds, so one that has been made can seem unstable, most of all where that element is among its competing phases.", "r²SCAN can give a metal moments that are too large, or that the real one lacks, and can choose the wrong order."], "structure": {"cell": {"a": 4.294, "b": 2.462, "c": 14.309}, "sites": [["Mn", "2a", 0, 0, 0], ["Fe", "2a", 0, 0, 0.3348], ["Fe", "2a", 0, 0, 0.6704], ["Fe", "2b", 0.5, 0, 0.0959], ["Fe", "2b", 0.5, 0, 0.4254], ["Fe", "2b", 0.5, 0, 0.7607]], "relaxed_in": "r²SCAN", "starting_structure": "a calculated one from the Alexandria database"}, "values": {"mean_charges_e": {"Mn": 0.2, "Fe": -0.04}, "charges_of_unlike_sites_e": {"Fe1": -0.04, "Fe2": -0.04, "Fe3": -0.04, "Fe4": -0.09, "Fe5": 0.02}, "mean_basin_volumes_Å3": {"Mn": 12.3, "Fe": 12.7}}, "ground_state": {"method": "r²SCAN", "program": "our DFT code", "energy_above_hull_meV_per_atom": 150, "magnetic_order": "ferromagnetic"}, "run_times": {"this_property": ["Our DFT code, r²SCAN single point with Bader charges (6 atoms, 1,120 k-points, spin-polarised): 2.1 min on 4 vCPUs (AMD EPYC)."]}}